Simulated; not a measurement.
{"formula": "Sr2Au6Ga", "space_group": "Fm-3m", "property": "Mössbauer parameters", "of": {"nucleus": "197Au"}, "method": {"name": "r²SCAN", "program": "dft", "known_error": "Those of linear gold(I) were 11 to 38% too small, and those of square-planar gold(III) up to 1.9 mm/s off, most of all where the measured one is near zero."}, "notes": ["Spin–orbit coupling is left out, which can move the gradients at and beside Au. In our tests it moved some heavy elements' by next to nothing, and Bi's in Bi₂Se₃ by over half.", "The line was fitted to shifts from −1.47 to +2.45 mm/s, so one outside that range may be further off."], "structure": {"cell": {"a": 9.303}, "sites": [["Sr", "8c", 0.25, 0.25, 0.25], ["Au", "24e", 0.2776, 0, 0], ["Ga", "4a", 0, 0, 0]], "relaxed_in": "r²SCAN", "starting_structure": "a calculated one from the Alexandria database"}, "values": {"sites": {"Au": {"isomer_shift_mm_per_s": null, "quadrupole_splitting_mm_per_s": -1.76, "Vzz_1e21_V_per_m2": -16.6, "asymmetry": 0, "Vzz_axis": "along ⟨100⟩ (towards a neighbouring Ga)"}}}, "ground_state": {"method": "r²SCAN", "program": "dft", "energy_above_hull_meV_per_atom": 43, "magnetic_order": "none"}, "notes_on_the_results": {"notes": ["The parameters are for atoms at rest. Velocities are for the γ ray of 77.3 keV. The splitting has the sign of eQVzz, for the ground level's tabulated quadrupole moment Q of +547 mb (Stone, IAEA, INDC(NDS)-0833, 2021).", "At Au the isomer shift comes out as +4.65 mm/s.", "By Löwdin's projections in the DFT code, Au's d orbitals hold 9.72 electrons, and dxy + dx²−y² − (dxz + dyz)/2 − dz² is +0.04, with z along the axis of Vzz. These counts move charge from anions to cations, so they compare only between sites with like neighbours, and to about 0.03 electron. A positive imbalance makes Vzz more positive, but uneven p orbitals, which aren't counted, often outweigh it.", "The isomer shift is against a source in Pt, from the density at the nucleus by a straight line that is fitted to the measured shifts of 12 sites. It misses those by nearly a fifth of their range, so the shift isn't given as a value."]}, "run_times": {"this_property": ["r²SCAN single point with electric field gradients (9 atoms, 2,000 k-points): 17 s on 4 vCPUs (Intel Xeon).", "r²SCAN single point with electric field gradients on a coarser k-mesh as a check (9 atoms, 1,024 k-points): 22 s on 4 vCPUs (Intel Xeon).", "r²SCAN single point (9 atoms, 432 k-points): 12 s on 4 vCPUs (AMD EPYC).", "Together these used 3.4 vCPU-minutes."]}}